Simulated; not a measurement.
{"step": "Si2H6* → SiH3SiH2* + H*", "covered_by": "Si*, 12 in the cell, or 10.7 a nm²", "face": "Mo(110)", "about": "Part of a network of reactions for the thermal atomic layer deposition of Mo on itself. The slab was cut from the crystal at rev-vdW-DF2's lattice (a = 3.149 Å), and is 6.7 Å thick, with its lowest 50% of atoms held. In rev-vdW-DF2's tests of this slab with Cl, CO and an adatom, a finer k-mesh than the energies' moved an energy of adsorption by up to 0.03 eV (1.5%), a wider cell (where the site was the same) by 0.02 eV (0.8%), and more held layers by 0.02 eV (0.9%), where the percentages are of those energies' mean size. ", "method": "Plane-wave PAW DFT in our DFT code. rev-vdW-DF2 made the structures and vibrations, from starts that learned potentials proposed, and r²SCAN+rVV10, optB88-vdW and RPBE are single points on those structures. optB88-vdW is close kin to rev-vdW-DF2, so their agreement shows little. RPBE has no dispersion, so it binds large fragments too weakly, to the slab and to each other. A star marks what is adsorbed. Energies are electronic, with no zero-point energy unless they say so. PET-MAD ran with D3 dispersion. The slab is Mo64, with its lowest 32 atoms held, in a cell of 1.12 nm² by 27.5 Å, with a dipole correction. Its k-mesh is 2×2 shifted for structures and 3×3 for energies, which are extrapolated from a Gaussian smearing of 0.2 eV. Each energy had a search for lower electronic states. rev-vdW-DF2's also tested for a magnet, and the other methods have spin only where it found one. In a bond or a structure the slab's atoms are marked (s) and the layer's (l), and z is from the slab's highest atom under the layer alone. Atoms count as bonded within 1.22 times the sum of their covalent radii plus 0.1 Å, and hollows of different stacking aren't told apart. Wavenumbers are with the slab held still, so by the reduced mass the stretch of a bond to one of its atoms is too low, by up to about half where that atom is much the lighter. The layer is held still too, so the stretch of a heavy atom's bond to one of its light atoms can be several times too low. The layer serves as the surface. Its atoms stay near their places in the lowest arrangement found in which all touch the slab, and none of the slab's moves by over about 1.8 Å. Each energy is taken against that layer alone. Whatever the equation names is added to the whole layer. Whether such a layer would form, or last at a process's temperature, isn't tested here. Each reactant and product is at its lowest found, in a cell of its own with the whole layer. But Si2H6* was sought by landing the free molecule, so a lower form may lie behind a barrier. A path may pass through such a form, and the values still count from the given one.", "the_layer_alone_in_rev-vdW-DF2": {"copies_by_their_bonds": {"Si to 4 Mo": 8, "Si to 3 Mo": 4}, "contacts_of_bonding_length_between_copies": {"Si–Si": 12}}, "search": "The learned potential PET-MAD began 18 scans and 40 guesses with the bonds half made, and refined the lowest. DFT tried 3 of its lowest paths, and a lower one may exist. Moves between sites are taken to be faster than the step.", "known_errors": ["Against 15 barriers of small molecules on Ru, Rh, Ir and NiAl, derived from measurements (three are those of functionals that match molecular beams, one of them RPBE), the mean absolute error was 0.41 eV (46% of the mean size) in rev-vdW-DF2, 0.50 (55%) in r²SCAN+rVV10, 0.35 (39%) in optB88-vdW and 0.16 (18%) in RPBE. On average rev-vdW-DF2 put the 7 from the gas 0.56 eV (77%) too low, the 5 splittings on the surface 0.29 eV (31%) too low and the 3 recombinations 0.28 eV (22%) too high. In rev-vdW-DF2, 29 differences between them of over 0.2 eV (0.87 on average) were 58% off, and 86% had the right sign. So rev-vdW-DF2 missed our pass mark (0.2 eV and 25%, with differences under 50% off and 85% right in sign). RPBE met it. Trends between faces are barely tested. No measured case had a halogen, a precursor or a large ligand, or was on Mo or a silicide.", "That check is of clean faces. Among spectators only two values were checked, water's binding among O on Ru and CO's barrier to burning among O on Rh (with 0.44 of a layer, against the measured 0.5), and the mean absolute error was 0.18 eV (20% of the mean size) in rev-vdW-DF2, 0.33 (37%) in r²SCAN+rVV10, 0.18 (21%) in optB88-vdW and 0.27 (30%) in RPBE. These are too few for a pass.", "A lower arrangement may exist. A fragment that is no step's reactant has seldom had such a start.", "Of 161 random states and tops on covered faces, a search twice as long from another seed found one lower by over 0.1 eV for 29 (18%), by 1.12 eV at most, and only a higher one for 25. It found one for 1 of the 2 that had none.", "In 14 random cases with no spin in the narrower cells, VASP's r²SCAN+rVV10 gave the saddles' heights over their two ends within 0.008 eV of this program's on average (1.0% of their mean size), and 0.04 eV at worst."], "outcome": "The top is a saddle that was converged on DFT's forces, with a negative curvature along its mode. DFT relaxations from its two sides gave the structures before and after it. Those could stop at 0.05 eV/Å, so either may be a shelf and no true minimum.", "top_above_the_reactants_eV": {"covered": {"rev-vdW-DF2": 0.17, "r²SCAN+rVV10": 0.11, "optB88-vdW": 0.24, "RPBE": 0.27, "range": "0.16 eV, 81% of their mean size (0.13 eV without RPBE)"}}, "top_above_the_free_molecule_eV": {"covered": {"rev-vdW-DF2": -0.23, "r²SCAN+rVV10": -0.29, "optB88-vdW": -0.23, "RPBE": 0.49, "range": "0.78 eV, 252% of their mean size (0.06 eV without RPBE)", "signs": "differ, but only by RPBE's"}}, "top_above_the_products_eV": {"covered": {"rev-vdW-DF2": 1.29, "r²SCAN+rVV10": 1.47, "optB88-vdW": 1.28, "RPBE": 1.26, "range": "0.21 eV, 16% of their mean size (0.19 eV without RPBE)"}}, "reaction_energy_eV": {"covered": {"rev-vdW-DF2": -1.12, "r²SCAN+rVV10": -1.37, "optB88-vdW": -1.04, "RPBE": -1.0, "range": "0.37 eV, 33% of their mean size (0.33 eV without RPBE)", "signs": "agree"}}, "rates": {"about": "By transition-state theory, at kT/h over the highest in free energy of the top and the two sides, with no tunnelling, diffusion or count of equivalent paths. Where two fragments meet, a constant is per site, and is to be multiplied by both coverages. The adsorbate's atoms vibrate harmonically on a rigid slab, with imaginary modes and those under 50 cm⁻¹ raised to that, which understates the entropy of what is loosely bound. They leave out the layer's own vibrations and the entropy of its arrangements.", "°C": [200, 300, 400], "forward": {"rev-vdW-DF2_zero_point_change_to_the_top_eV": -0.06, "rev-vdW-DF2_prefactor_over_the_top_at_300_°C_per_s": "5.9e+11", "log10_rate_constant_per_s": {"rev-vdW-DF2": [10.6, 10.8, 11.0], "r²SCAN+rVV10": [11.3, 11.4, 11.5], "optB88-vdW": [9.9, 10.2, 10.5], "RPBE": [9.6, 10.0, 10.3], "range": [1.7, 1.4, 1.2], "range_without_RPBE": [1.4, 1.2, 1.0]}}, "backward": {"rev-vdW-DF2_zero_point_change_to_the_top_eV": -0.06, "rev-vdW-DF2_prefactor_over_the_top_at_300_°C_per_s": "7.7e+12", "log10_rate_constant_per_s": {"rev-vdW-DF2": [-0.3, 2.0, 3.6], "r²SCAN+rVV10": [-2.3, 0.4, 2.3], "optB88-vdW": [-0.2, 2.1, 3.7], "RPBE": [0.0, 2.3, 3.9], "range": [2.3, 1.9, 1.6], "range_without_RPBE": [2.1, 1.7, 1.4]}}, "from_the_gas": {"about": "Of an ideal gas that is trapped at every collision, and then either leaves or takes this step, on 15 sites a nm².", "collisions_per_site_and_s_at_10_Pa": [10000.0, 9300.0, 8600.0], "log10_chance_per_collision": {"rev-vdW-DF2": [-0.8, -1.1, -1.3], "r²SCAN+rVV10": [-0.3, -0.6, -0.9], "optB88-vdW": [-0.8, -1.1, -1.3], "RPBE": [-8.4, -7.4, -6.7], "range": [8.1, 6.8, 5.8], "range_without_RPBE": [0.5, 0.5, 0.4]}}}, "in_rev-vdW-DF2": {"apart": {"Si2H6*": "no bond to the slab", "H*": "H to 1 Si", "SiH3SiH2*": "Si to 1 Si"}, "along_the_path": {"before": {"eV_against_the_top_on_the_structures_mesh": -0.14, "parting_Si5–H6_Å": 1.5, "bonded": "no bond to the slab"}, "top": {"eV_against_the_top_on_the_structures_mesh": 0.0, "parting_Si5–H6_Å": 1.62, "bonded": "H to 1 Si"}, "after": {"eV_against_the_top_on_the_structures_mesh": -1.22, "parting_Si5–H6_Å": 3.23, "bonded": "Si to 1 Si; H to 1 Si"}}, "at_the_top": {"bonds_to_the_slab_Å": {"H6–Si(l)": [1.87]}, "own_bonds_Å": {"Si1–H2": 1.49, "Si1–H3": 1.5, "Si1–H4": 1.5, "Si1–Si5": 2.36, "Si5–H6": 1.62, "Si5–H7": 1.5, "Si5–H8": 1.51}, "bader_charge_e": -0.1, "bader_charges_e": {"Si1": 2.01, "H2": -0.64, "H3": -0.64, "H4": -0.65, "Si5": 1.66, "H6": -0.57, "H7": -0.64, "H8": -0.62}, "work_function_eV": {"the_layer_alone": 5.19, "with_it": 5.02}, "wavenumbers_cm-1": "135i 42 60 76 102 137 292 393 404 467 538 576 713 801 835 894 902 905 1303 2073 2123 2132 2137 2158", "structure_Å": "Si1 0.00 0.00 4.93; H2 -0.78 1.20 5.36; H3 -0.03 -1.02 6.02; H4 -0.63 -0.59 3.70; Si5 2.25 0.61 4.58; H6 2.83 1.51 3.37; H7 3.21 -0.53 4.74; H8 2.58 1.62 5.64; Si(l) 3.65 2.12 1.80"}}, "notes": ["Si2H6* is taken as it lands from the gas, with no full bond from its Si to the slab. A form with one may be much lower, and may be the one in which it lands on another face.", "In RPBE the reactant lies above the free molecule at this structure, so barriers and rates from that state mean little there."], "run_times": ["a search for a fragment's layers with the learned potential PET-MAD (89 atoms): 1,412 s on 16 vCPUs (AMD EPYC).", "anneals by molecular dynamics, and relaxations with a learned potential, and not DFT (76 atoms): 113 s on one shared H100.", "relaxations with a learned potential, and not DFT (76 atoms): 1 s on one shared H100.", "rev-vdW-DF2 relaxation of a slab in our DFT code, 4 runs (76 atoms): 47 to 66 s each on 16 vCPUs (AMD EPYC).", "rev-vdW-DF2 single point on a slab in our DFT code, with a search for lower electronic states, 4 runs (76 to 84 atoms): 39 to 497 s each on 16 vCPUs (AMD EPYC).", "a search for a fragment's poses with the learned potential PET-MAD (84 atoms): 212 s on 16 vCPUs (AMD EPYC).", "a search for a step's saddles with the learned potential PET-MAD (84 atoms): 1,437 s on 16 vCPUs (AMD EPYC).", "rev-vdW-DF2 search for a saddle and its ends in our DFT code, with the learned potential PET-MAD choosing the steps (84 atoms): 1,572 s on 16 vCPUs (AMD EPYC).", "r²SCAN+rVV10 single point on a slab in our DFT code, with a search for lower electronic states, 2 runs (76 to 84 atoms): 149 to 243 s each on 16 vCPUs (AMD EPYC).", "optB88-vdW single point on a slab in our DFT code, with a search for lower electronic states, 2 runs (76 to 84 atoms): 47 to 86 s each on 16 vCPUs (AMD EPYC).", "RPBE single point on a slab in our DFT code, with a search for lower electronic states, 2 runs (76 to 84 atoms): 33 to 80 s each on 16 vCPUs (AMD EPYC).", "rev-vdW-DF2 force constants of an adsorbate by finite differences in our DFT code, 2 runs (84 atoms): 455 to 471 s each on 16 vCPUs (AMD EPYC)."]}